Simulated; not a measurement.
{"material": "amorphous SiO₂/largely crystalline HfO₂ with an oxide layer of U, at 10.9×10¹⁴ cations/cm²", "family": "thinner and thicker dipole layers between amorphous silica and largely crystalline hafnia", "design": {"dopant": "U", "codopant": null, "share": 50, "cations": 12}, "added_cations_1e14_per_cm2": {"U": 10.88}, "method": "Learned potentials made this structure. NEP89 quenched the two films, and PET-MAD relaxed them, and then, with every mass set to 25 u, melted the middle of the stack at 5000 K, held it at 3200 K for 4.5 ps, cooled it to 1400 K in 9 ps and then to 100 K, and relaxed it. r²SCAN at 500 eV (PAW, Γ point, dipole correction) then relaxed it for up to 12 steps, towards 0.12 eV/Å. Atoms tagged 0 stayed where the potentials put them, and those tagged 2 moved as one body. The undoped stacks' and crystalline oxides' values were calculated beforehand in the DFT code, with the same PAW files. A threshold shift is the vacuum step of a blank, which is the same stack with a layer of HfO₂, less this stack's. The blank's layer has as many cations as this one. What HSE06 adds to the blank is taken from a blank with eight. No cell was tested for whether bonds still join the silica to the hafnia.", "check_against_measurements": "At this dose the method failed its check. With La, Al and Y, mean shifts from the blank were 0.37 V off, where predicting no shift gives 0.29, though the three came out in the measured order. From the stack with no layer, which wasn't the check's zero, they were 0.20 V off. The measured values were interpolated or scaled from other doses, and the other elements and quantities are unchecked at this one. No measured shift was compared for U.", "limits": "There is no silicon channel, gate metal or fixed charge, and the layer was put at the interface by hand. The potentials have no explicit long-range electrostatics. PET-MAD's energies favour large dipoles more than r²SCAN's do, so it probably exaggerates differences between layers. The slab's free faces can set its gap. The melt's height is fixed by an assumed volume for each oxide, which the added thickness mostly repeats.", "note": "This is one small glass. Its step scatters from glass to glass by 0.6 to 1.2 V, depending on the layer, so only the mean of many is a prediction. A state's shares are as the DFT code divides it among the atoms, and another division would give other shares.", "zero_of_the_shifts": "The blank only adds HfO₂ to HfO₂, which should shift nothing, yet its vacuum step lies 0.41 ± 0.05 V from that of the stack with no layer, for an unknown cause. So the zero of these shifts is unsure by about that much, and those from the blank were mostly more negative than the measured ones. This layer's mean shift is negative from the blank and positive from the stack with no layer, so the calculation doesn't show which way it moves a threshold.", "threshold_shift_of_all_cells_V": {"mean": -0.301, "standard_error": 0.068, "cells": 117, "mean_from_the_stack_with_no_layer": 0.096}, "r2SCAN": {"vacuum_step_hafnia_less_silica_eV": -0.468, "slab_gap_eV": 0.76, "highest_filled_state_shares": {"O": 0.95, "Si": 0.0, "Hf": 0.05, "U": 0.0}, "lowest_empty_state_shares": {"O": 0.09, "Si": 0.0, "Hf": 0.0, "U": 0.9}, "threshold_shift_V": -1.342, "largest_force_left_eV_per_angstrom": 2.355, "dopants": {"U": {"effective_coordination_number": 4.24, "oxygen_bond_angstrom": 1.994, "share_of_its_oxygens_on_Si": 0.18, "share_of_its_oxygens_on_Hf": 0.47}}, "Si_O_Si_bridges": 42, "oxygens_on_one_Si": 12, "O_O_bonds": 0}, "structure_from_the_learned_potentials": {"cell_angstrom": [10.5, 10.5, 33.0], "elements": "O Si Si Si O O O Si O O O Si Si O Si O Si Si Si O Si O O Si O O O Si Si O O O O O Si O O Si O O Si O O O O Si O O Si O O O O Si O Si O O O Si Si O O Si O O O O O O O O Hf O O Hf O O O O Hf O O Hf Hf O Hf O O O Hf O Hf O O O O O Hf O Hf O O O Hf O O Hf O O Hf Hf O O Hf O O O O Hf Hf O O O O Hf O Hf O O Hf O O O Hf O O O Hf O Hf O O Hf O O O U O O O O O O O O O O O U O O U O U O O U U U O O O O U U O O O O O O O U O U O U O O O O", "tags": "111000111110010001101110010110011100010110000011001010110000011100100001212122111212211222111112212121112212111121222211221111222212112222221121111111111111111111111111111111111111111111111111", "positions_angstrom": [[1.739, 0.364, 13.188], [3.276, 3.464, 11.311], [6.334, 7.478, 9.278], [1.159, 3.825, 6.057], [6.919, 7.622, 6.073], [6.469, 1.469, 6.294], [10.131, 3.97, 9.883], [9.365, 2.698, 10.578], [0.038, 3.353, 14.493], [7.537, 0.016, 11.047], [4.612, 7.727, 14.826], [8.874, 3.632, 6.382], [10.361, 4.846, 8.558], [8.558, 6.012, 12.514], [3.841, 4.795, 5.861], [1.033, 4.197, 7.644], [7.846, 0.888, 6.972], [7.116, 1.108, 9.955], [4.63, 10.043, 10.004], [4.77, 3.497, 5.462], [7.178, 6.824, 12.128], [9.955, 1.242, 10.083], [5.728, 1.679, 20.472], [8.081, 8.376, 6.956], [1.217, 0.791, 8.294], [9.567, 8.915, 11.709], [1.856, 8.238, 7.474], [4.656, 6.407, 13.875], [0.415, 0.053, 9.485], [8.982, 2.022, 6.676], [10.392, 9.069, 8.926], [2.482, 2.056, 11.191], [0.825, 6.064, 13.279], [6.045, 6.214, 13.079], [2.26, 1.358, 7.191], [3.602, 4.779, 7.46], [3.718, 9.927, 8.684], [8.186, 9.652, 12.204], [2.317, 4.683, 5.268], [7.746, 2.566, 10.29], [2.401, 0.53, 11.719], [7.567, 8.204, 8.516], [1.594, 2.268, 6.042], [10.159, 4.002, 5.431], [4.715, 6.122, 5.539], [6.066, 3.047, 6.345], [2.112, 4.598, 11.5], [5.513, 0.913, 9.847], [0.318, 7.854, 7.95], [0.245, 6.421, 8.724], [1.348, 10.189, 10.771], [8.157, 9.908, 6.415], [4.394, 3.348, 12.45], [4.162, 3.597, 8.402], [9.389, 4.929, 18.043], [2.055, 6.045, 12.209], [7.372, 3.883, 5.821], [3.384, 2.216, 8.003], [7.768, 0.681, 8.557], [3.17, 9.232, 7.308], [5.41, 7.195, 6.549], [4.038, 3.896, 9.951], [6.875, 6.597, 10.534], [3.568, 8.988, 14.911], [5.585, 6.609, 8.064], [2.811, 0.039, 6.415], [3.796, 10.244, 11.379], [9.612, 7.793, 6.829], [8.996, 4.578, 7.705], [4.389, 8.449, 6.617], [5.712, 3.369, 7.917], [1.636, 7.42, 11.389], [4.193, 10.385, 27.303], [10.206, 8.697, 21.098], [5.666, 10.386, 25.918], [8.086, 0.117, 23.544], [2.901, 8.642, 27.675], [8.186, 6.884, 25.724], [10.073, 0.255, 23.059], [2.146, 1.746, 17.297], [2.378, 0.849, 15.316], [8.189, 3.385, 25.725], [9.447, 4.55, 20.839], [4.194, 3.386, 27.306], [6.778, 5.138, 26.209], [4.712, 3.147, 22.926], [10.208, 1.889, 21.68], [5.661, 6.886, 25.916], [0.094, 1.635, 27.726], [0.094, 8.637, 27.728], [4.714, 6.907, 19.066], [9.045, 7.884, 17.498], [6.828, 3.218, 23.422], [8.458, 2.167, 22.747], [6.778, 3.859, 21.539], [2.94, 10.386, 25.717], [5.341, 8.634, 27.731], [1.644, 8.567, 23.958], [9.445, 3.385, 27.306], [6.063, 1.334, 17.601], [1.527, 5.14, 26.204], [1.908, 1.676, 24.055], [8.782, 1.554, 20.048], [0.792, 2.609, 19.956], [1.531, 1.637, 26.202], [0.41, 6.889, 25.913], [2.778, 7.711, 19.287], [6.781, 1.636, 26.211], [7.094, 8.723, 24.089], [6.629, 1.397, 24.184], [6.478, 6.984, 23.393], [4.792, 3.515, 20.832], [5.665, 3.386, 25.919], [6.807, 5.132, 24.09], [1.53, 8.638, 26.201], [0.414, 10.387, 25.912], [0.092, 5.137, 27.728], [5.339, 5.137, 27.732], [3.639, 0.092, 19.711], [1.917, 1.069, 19.223], [9.443, 6.886, 27.305], [8.192, 10.38, 25.725], [6.915, 6.884, 19.07], [3.875, 3.005, 18.981], [6.998, 6.181, 16.52], [1.848, 10.418, 23.167], [2.938, 3.388, 25.722], [9.448, 10.383, 27.305], [8.152, 5.138, 27.679], [8.154, 1.638, 27.68], [2.645, 6.913, 23.436], [2.898, 5.142, 27.675], [8.343, 2.64, 16.695], [6.909, 10.14, 21.969], [6.779, 8.636, 26.209], [2.934, 6.895, 25.719], [0.413, 3.388, 25.913], [2.902, 1.639, 27.674], [4.19, 6.888, 27.304], [5.342, 1.636, 27.731], [2.642, 3.408, 23.376], [4.557, 6.96, 23.13], [8.152, 8.635, 27.682], [1.033, 4.68, 20.605], [2.913, 4.035, 21.386], [3.542, 6.352, 12.725], [6.78, 9.914, 19.27], [5.208, 10.157, 20.895], [2.364, 8.35, 13.93], [1.999, 5.151, 24.08], [9.516, 3.059, 12.13], [5.363, 8.332, 17.625], [9.478, 5.534, 15.556], [7.561, 6.638, 21.762], [0.754, 3.413, 22.42], [7.228, 8.393, 12.535], [2.73, 9.556, 16.197], [3.489, 2.514, 15.233], [7.524, 4.081, 14.439], [7.257, 8.381, 17.564], [8.632, 0.039, 17.482], [3.68, 10.156, 22.448], [8.929, 0.127, 15.469], [0.225, 6.542, 19.499], [1.194, 8.307, 20.183], [7.194, 3.86, 18.878], [1.372, 7.285, 16.801], [0.275, 6.009, 17.34], [7.676, 5.286, 20.282], [3.134, 3.803, 17.309], [0.186, 0.818, 15.492], [4.012, 10.428, 14.37], [8.582, 0.144, 13.41], [1.376, 0.537, 21.31], [7.398, 1.45, 18.774], [5.345, 3.195, 14.357], [10.181, 8.81, 14.482], [1.747, 6.556, 21.656], [5.444, 8.638, 9.991], [5.722, 3.576, 16.388], [5.263, 5.372, 20.256], [7.412, 9.444, 15.571], [1.848, 4.606, 16.174], [9.574, 4.583, 13.613], [4.497, 5.028, 14.72], [0.69, 8.52, 12.899], [0.939, 9.924, 18.866], [7.66, 4.418, 16.585], [5.008, 8.193, 20.681], [6.277, 1.649, 14.219], [1.712, 4.709, 18.697], [4.113, 5.561, 17.7]]}, "structure_after_r2SCAN": {"cell_angstrom": [10.5, 10.5, 33.0], "elements": "O Si Si Si O O O Si O O O Si Si O Si O Si Si Si O Si O O Si O O O Si Si O O O O O Si O O Si O O Si O O O O Si O O Si O O O O Si O Si O O O Si Si O O Si O O O O O O O O Hf O O Hf O O O O Hf O O Hf Hf O Hf O O O Hf O Hf O O O O O Hf O Hf O O O Hf O O Hf O O Hf Hf O O Hf O O O O Hf Hf O O O O Hf O Hf O O Hf O O O Hf O O O Hf O Hf O O Hf O O O U O O O O O O O O O O O U O O U O U O O U U U O O O O U U O O O O O O O U O U O U O O O O", "tags": "111000111110010001101110010110011100010110000011001010110000011100100001212122111212211222111112212121112212111121222211221111222212112222221121111111111111111111111111111111111111111111111111", "positions_angstrom": [[1.914, 0.236, 13.187], [3.333, 3.39, 11.322], [6.37, 7.421, 9.28], [1.159, 3.825, 6.057], [6.919, 7.622, 6.073], [6.469, 1.469, 6.294], [10.126, 3.943, 9.878], [9.392, 2.649, 10.568], [0.707, 3.375, 14.051], [7.679, -0.104, 11.077], [4.702, 7.418, 14.953], [8.874, 3.632, 6.382], [10.361, 4.846, 8.558], [8.596, 5.806, 12.528], [3.841, 4.795, 5.861], [1.033, 4.197, 7.644], [7.846, 0.888, 6.972], [7.182, 1.002, 10.012], [4.662, 9.96, 9.992], [4.77, 3.497, 5.462], [7.272, 6.668, 12.112], [9.981, 1.204, 10.077], [6.203, 0.938, 20.557], [8.081, 8.376, 6.956], [1.217, 0.791, 8.294], [9.712, 8.832, 11.774], [1.856, 8.238, 7.474], [4.793, 6.123, 13.977], [0.437, 0.033, 9.475], [8.982, 2.022, 6.676], [10.392, 9.069, 8.926], [2.554, 1.977, 11.165], [0.839, 6.096, 13.172], [6.083, 6.071, 13.014], [2.26, 1.358, 7.191], [3.602, 4.779, 7.46], [3.718, 9.927, 8.684], [8.294, 9.532, 12.265], [2.317, 4.683, 5.268], [7.769, 2.482, 10.35], [2.48, 0.46, 11.686], [7.567, 8.204, 8.516], [1.594, 2.268, 6.042], [10.159, 4.002, 5.431], [4.715, 6.122, 5.539], [6.066, 3.047, 6.345], [2.154, 4.506, 11.511], [5.581, 0.807, 9.925], [0.318, 7.854, 7.95], [0.245, 6.421, 8.724], [1.384, 10.148, 10.76], [8.157, 9.908, 6.415], [4.406, 3.282, 12.494], [4.162, 3.597, 8.402], [9.793, 4.369, 18.219], [2.165, 5.93, 12.232], [7.372, 3.883, 5.821], [3.384, 2.216, 8.003], [7.768, 0.681, 8.557], [3.17, 9.232, 7.308], [5.41, 7.195, 6.549], [4.075, 3.865, 9.964], [6.944, 6.519, 10.509], [3.712, 8.708, 14.953], [5.585, 6.609, 8.064], [2.811, 0.039, 6.415], [3.834, 10.13, 11.374], [9.612, 7.793, 6.829], [8.996, 4.578, 7.705], [4.389, 8.449, 6.617], [5.712, 3.369, 7.917], [1.937, 7.314, 11.368], [4.84, 9.63, 27.407], [11.591, 8.201, 21.609], [6.312, 9.631, 26.022], [8.592, -0.622, 23.664], [3.547, 7.887, 27.779], [8.832, 6.129, 25.827], [10.56, -0.42, 23.111], [2.488, 1.349, 17.388], [2.588, 0.582, 15.307], [8.836, 2.63, 25.828], [9.964, 3.951, 20.965], [4.84, 2.63, 27.409], [7.424, 4.383, 26.313], [5.23, 2.372, 22.973], [10.72, 1.343, 21.789], [6.307, 6.131, 26.019], [0.741, 0.88, 27.83], [0.74, 7.881, 27.832], [5.339, 6.184, 19.109], [9.564, 7.271, 17.553], [7.322, 2.467, 23.513], [8.963, 1.474, 22.844], [7.308, 3.126, 21.592], [3.587, 9.631, 25.821], [5.988, 7.879, 27.835], [2.222, 7.798, 24.149], [10.092, 2.63, 27.41], [6.588, 0.665, 17.722], [2.174, 4.385, 26.308], [2.454, 0.876, 24.132], [9.261, 0.832, 20.194], [1.177, 2.08, 20.032], [2.177, 0.882, 26.306], [1.056, 6.134, 26.017], [3.437, 6.906, 19.041], [7.427, 0.88, 26.315], [7.772, 7.994, 24.173], [7.176, 0.637, 24.278], [7.16, 6.211, 23.583], [5.264, 2.79, 20.906], [6.312, 2.631, 26.022], [7.426, 4.34, 24.193], [2.176, 7.883, 26.305], [1.061, 9.632, 26.016], [0.739, 4.382, 27.832], [5.985, 4.382, 27.835], [4.089, -0.707, 19.861], [2.414, 0.61, 19.449], [10.09, 6.131, 27.409], [8.838, 9.624, 25.829], [7.49, 6.26, 19.179], [4.186, 2.154, 19.211], [7.406, 5.524, 16.664], [2.137, 9.622, 23.234], [3.585, 2.633, 25.825], [10.095, 9.628, 27.408], [8.798, 4.383, 27.783], [8.801, 0.883, 27.784], [3.328, 6.24, 23.586], [3.545, 4.387, 27.778], [8.772, 1.982, 16.605], [7.274, 9.397, 22.103], [7.426, 7.881, 26.312], [3.58, 6.14, 25.823], [1.06, 2.633, 26.017], [3.548, 0.884, 27.778], [4.837, 6.132, 27.408], [5.989, 0.88, 27.835], [3.157, 2.644, 23.489], [5.262, 6.27, 23.297], [8.798, 7.88, 27.785], [1.598, 4.114, 20.762], [3.421, 3.308, 21.498], [3.536, 6.025, 13.008], [7.303, 9.192, 19.375], [5.607, 9.404, 21.072], [2.523, 8.194, 13.868], [2.676, 4.448, 24.157], [9.58, 2.941, 12.123], [5.912, 7.67, 17.657], [9.845, 4.915, 15.672], [8.089, 5.889, 21.834], [1.236, 2.852, 22.568], [7.37, 8.235, 12.539], [2.829, 9.268, 16.193], [3.808, 2.177, 15.278], [7.875, 3.682, 14.42], [7.793, 7.784, 17.664], [9.127, -0.554, 17.54], [3.962, 9.071, 22.418], [9.24, -0.26, 15.544], [0.887, 6.035, 19.67], [2.224, 7.684, 20.303], [7.637, 3.121, 18.895], [1.777, 6.706, 16.858], [0.712, 5.456, 17.529], [8.18, 4.554, 20.355], [3.559, 3.197, 17.424], [0.433, 0.606, 15.465], [4.217, 10.123, 14.407], [8.644, -0.016, 13.522], [2.037, 0.257, 21.487], [7.882, 0.762, 18.939], [5.597, 2.946, 14.236], [10.413, 8.644, 14.44], [2.581, 5.878, 21.705], [5.448, 8.55, 9.998], [6.153, 2.949, 16.262], [5.825, 4.633, 20.291], [7.869, 8.895, 15.67], [2.132, 4.056, 16.398], [9.809, 4.416, 13.593], [4.893, 4.755, 14.842], [0.906, 8.455, 12.805], [1.62, 9.275, 19.122], [8.071, 3.771, 16.623], [5.42, 7.417, 20.707], [6.249, 1.452, 13.644], [2.279, 4.096, 18.869], [4.681, 4.791, 17.748]]}, "run_times": ["melt and quench of 2 cells with the learned potential PET-MAD, 64 runs (192 atoms): 3,184 to 7,906 s each on 4 vCPUs (AMD EPYC, Intel Xeon).", "r²SCAN relaxation, 128 runs (192 atoms): 1,016 to 10,690 s each on 16 vCPUs (AMD EPYC, Intel Xeon).", "HSE06 single point, 4 runs (192 atoms): 844 to 1,442 s each on 16 vCPUs (AMD EPYC)."]}